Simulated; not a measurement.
{"title": "Dissociative adsorption, on bare monoclinic WO₃(001): InMe₃ dissociates at its bond to Me", "sort": "dissociative adsorption", "process": "Steps of this sort occur in chemical vapour and atomic layer deposition. These molecules and this surface are one of many combinations that were calculated for comparison, and need not be a working process.", "equation": "InMe₃ → InMe₂* + Me*", "notation": "A star marks what is bound to the surface. Me is methyl.", "surface": "bare monoclinic WO₃(001)", "molecules": ["InMe₃, trimethylindium (TMIn)"], "series": [{"series": "on several surfaces: InMe₃ dissociates at its bond to Me", "what_changes": "the surface", "here": "bare monoclinic WO₃(001)"}, {"series": "on bare monoclinic WO₃(001): MMe₃ dissociates at its bond to Me", "what_changes": "the central atom M", "here": "In"}], "method": {"slab": "The slab was cut from the bulk crystal, with 4 layers of octahedra, of which the lowest 2 are held. Half of the outer W keep their upright O. Its back is bare and relaxed. The cell has r²SCAN+rVV10's own lattice constants. The crystal's relaxed lattice is up to 2.5% from the measured one (Acta Cryst. B 25, 1420), and the slab's W planes lie 3 to 4% further apart than in that relaxed crystal. For this record DFT relaxed all but the 64 held atoms of the slab's 128 (W₃₂O₉₆), in a periodic cell of 10.42 by 10.42 Å at 90° (1.08 nm²) that is 32.5 Å high.", "dft": "Plane-wave PAW DFT in our DFT code, with a cutoff of 540 eV (around which the plane waves fade out), a 2×2 mesh of k-points shifted from Γ by 0.5 and 0.5 of a step, Gaussian smearing of 0.01 eV and a dipole correction. Each gas is one molecule in a box, at the same cutoff. Structures were converged on r²SCAN+rVV10's own forces, to 0.03 eV/Å unless a doubt says otherwise, by our optimiser, in which a learned potential only chooses the next point. Each energy is then a single point with a search for lower electronic states, magnetic ones included. The values in HSE06-D3(BJ), rev-vdW-DF2 and RPBE are such single points on r²SCAN+rVV10's structures, and not those methods' own minima or saddles. RPBE has no dispersion term, so can put a state that dispersion binds, as it does a large adsorbed molecule, far too high.", "search": "Paths were searched with the potential PET-MAD (PET-MAD-S 1.6, learned from r²SCAN without spin), with D3(BJ) added. From 10 choices of reacting atoms it relaxed 268 poses with the bonds half made, tried to climb from 35 of them to saddles, and drove the bonds from 52 other starts, and found 30 paths, repeats included. The choices were of these sorts: with the molecule's In brought to an O atom bonded to one W, and its C to a W atom bonded to five O; with the molecule's In brought to an O atom bonded to two W, and its C to a W atom bonded to five O, across the bond between those; with the molecule's In brought to an O atom bonded to two W, and its C to a W atom bonded to five O. A second learned potential made 168 further searches for saddles and relaxed 200 poses of the adsorbed gas. The path that is given began as the second potential's proposal. 2 of the lowest paths were then tried in DFT. The record gives one that runs downhill from the gas if there is one, and otherwise the lowest, preferring those without side reactions. Each saddle has a negative curvature in DFT, and was followed down on both sides. A lower path, or another reaction altogether, may exist. Any barrier between the gas and the path's start wasn't searched for in DFT.", "zero_point_terms": "They are harmonic, from the vibrations of 15 atoms at and around the reacting bonds, with all the others held. Each is for r²SCAN+rVV10's own states, and needn't suit a method whose value is between others. None is given for a value whose free molecule isn't wholly among those atoms.", "warnings": "The optimiser's points go through the program's interface for dynamics, which can warn of a trajectory's energy whenever the search jumps to an unrelated structure. A real change of electronic state at a given structure shows against its single point, and is then listed as a doubt."}, "known_errors": ["This sort of step missed our check against measurements. Against 2 measured activation energies of water's and methanol's sticking on Si(001), with zero-point terms added, r²SCAN+rVV10 was off by 0.45 eV on average (123% of their mean size), and too low in each. On the same structures the error was 0.27 eV (74%) in HSE06-D3(BJ), 0.33 eV (92%) in rev-vdW-DF2, 0.15 eV (40%) in RPBE. An apparent activation energy of sticking is only a rough measure of the saddle's energy from the gas. No precursor was checked.", "In 97 random steps of this kind, searched with one potential, a second search with twice the tries found a path more than 0.1 eV lower, or one with no barrier, in 16, where barriers averaged 0.9 eV. Three slower ones hadn't ended, and neither search can find a mechanism that wasn't among its routes.", "On our structures, mostly of non-metals, VASP's single points repeated 133 of r²SCAN+rVV10's barriers to 0.008 eV on average (1% of their mean size), and 159 reaction energies to 0.012 eV (1%). A finer k-mesh moved such values by under 0.01 eV on average (under 1%), and by 0.17 eV at most.", "Energies are electronic ones, extrapolated to no smearing, with no zero-point, thermal or entropy terms and no spin–orbit coupling. They hold for this slab and coverage, and the slab's size wasn't varied for this case."], "doubts": ["Some of these results are doubtful; see the notes after them."], "reacting_bonds": {"site_and_mechanism": "with the molecule's In brought to an O atom bonded to one W, and its C to a W atom bonded to five O", "bonds_to_form": ["In129–O127", "C130–W110"], "bonds_to_break": ["In129–C130"]}, "outcome": "One saddle was found on the path.", "values": [{"quantity": "barrier, for a later part of the step", "definition": "The energy of the saddle less that of the path's start.", "eV": {"r²SCAN+rVV10": 0.24, "HSE06-D3(BJ)": 0.43, "rev-vdW-DF2": 0.3, "RPBE": 0.62}, "agreement": "The slab's 3 methods with dispersion span 0.19 eV, or 79% of r²SCAN+rVV10's value.", "zero_point_term_to_add_eV": {"r²SCAN+rVV10": -0.02}}, {"quantity": "saddle's energy from the gas, for a later part of the step", "definition": "The energy of the saddle less that of the reactants apart. It's negative where the saddle lies below the gas's level.", "eV": {"r²SCAN+rVV10": -0.86, "HSE06-D3(BJ)": -0.38, "rev-vdW-DF2": -0.48, "RPBE": 1.17}, "agreement": "The slab's 3 methods with dispersion agree on the sign, and span 0.48 eV, or 56% of r²SCAN+rVV10's value. RPBE, without dispersion, has the opposite sign to r²SCAN+rVV10."}, {"quantity": "reverse barrier, for a part of the step", "definition": "The energy of the saddle less that of the path's end.", "eV": {"r²SCAN+rVV10": 0.01, "HSE06-D3(BJ)": -0.02, "rev-vdW-DF2": 0.0, "RPBE": -0.03}, "agreement": "The slab's 3 methods with dispersion lie on both sides of zero, and span 0.03 eV.", "zero_point_term_to_add_eV": {"r²SCAN+rVV10": -0.01}}, {"quantity": "largest rise", "definition": "Each method's own largest rise from one state to a later one, between the reactants and the products, among the states that it calculated. In r²SCAN+rVV10 it's from the path's start to the saddle.", "eV": {"r²SCAN+rVV10": 0.24, "HSE06-D3(BJ)": 0.45, "rev-vdW-DF2": 0.3, "RPBE": 1.2}, "agreement": "The slab's 3 methods with dispersion span 0.21 eV, or 88% of r²SCAN+rVV10's value.", "zero_point_term_to_add_eV": {"r²SCAN+rVV10": -0.02}}, {"quantity": "reaction energy", "definition": "The energy of the path's end less that of the reactants apart. It's negative where the step releases energy. The product is the minimum in which this path ends, and may not be the lowest.", "eV": {"r²SCAN+rVV10": -0.87, "HSE06-D3(BJ)": -0.36, "rev-vdW-DF2": -0.48, "RPBE": 1.2}, "agreement": "The slab's 3 methods with dispersion agree on the sign, and span 0.51 eV, or 59% of r²SCAN+rVV10's value. RPBE, without dispersion, has the opposite sign to r²SCAN+rVV10."}, {"quantity": "reaction energy to the lowest product found", "definition": "The same equation's energy, to the lowest product of a separate search over sites and conformers, which a learned potential proposed and DFT relaxed. No path to that product was calculated. This case's series take this value. Its route or site, before it relaxed: with the C moved from a cation to an O atom, which reduces the oxide. In it O126 is bonded to C134 and W117; O127 is bonded to W115 and In129; In129 is bonded to C138, C130, O125 and O127; C134 is bonded to H136, H137, H135 and O126.", "eV": {"r²SCAN+rVV10": -2.25, "HSE06-D3(BJ)": -1.73, "rev-vdW-DF2": -2.04, "RPBE": -0.25}, "agreement": "The slab's 3 methods with dispersion agree on the sign, and span 0.52 eV, or 23% of r²SCAN+rVV10's value. RPBE, without dispersion, has the same sign as r²SCAN+rVV10."}], "notes": ["No rate is given, since the barrier or the vibrations that were calculated don't support one.", "HSE06-D3(BJ)'s values are less sure, since the program warned of the surface before the step, the path's start, the saddle and the path's end (dispersion reference change)."], "states": {"about": "All of these are r²SCAN+rVV10's, unless a key names another method. An atom's number is its place in the cell, and a bonded neighbour is any atom within about 1.3 times the sum of the covalent radii, which at a saddle can be a mere contact. Energies count from the surface before the step, with any arriving gas far away. An imaginary wavenumber is from DFT's curvature along a direction that the optimiser's model gave, so its size is a lower limit. Stiff vibrations are the harmonic ones above 1300 cm⁻¹, of the atoms around the reacting bonds alone. A slab's gap and edges are those of the whole thin slab at its k-points, surface states and underside included, so they aren't the material's own. Those points omit Γ, so they can overstate even the slab's gap, and serve only to compare states. Where a molecule has no bound empty level, its LUMO is a state of its box. The dipole is the whole cell's, and is positive where its positive end is on top.", "in_order": [{"state": "the surface before the step", "is": "a minimum", "bonded_neighbours_Å": {"W110": "O94 1.73, O111 1.85, O119 1.86, O103 1.90, O114 1.92", "O127": "W115 1.69"}, "bader_charges_e": {"W110": 3.13, "O127": -0.79}, "gap_eV": {"r²SCAN+rVV10": 2.05, "HSE06-D3(BJ)": 2.95}, "band_edges_from_the_vacuum_eV": {"r²SCAN+rVV10": {"highest_filled": -8.37, "lowest_empty": -6.32}, "HSE06-D3(BJ)": {"highest_filled": -9.12, "lowest_empty": -6.17}}, "dipole_e_Å": -0.01}, {"state": "the arriving gas", "is": "a molecule of InC₃H₉", "lengths_Å": {"In129–C130": 2.17}, "stiff_vibrations_per_cm": [1450, 1453, 3035, 3106, 3128], "bonded_neighbours_Å": {"In129": "C130 2.17, C134 2.17, C138 2.17", "C130": "H133 1.09, H132 1.09, H131 1.09, In129 2.17"}, "bader_charges_e": {"In129": 1.23, "C130": -0.38}, "homo_lumo_gap_eV": {"r²SCAN+rVV10": 4.75, "HSE06-D3(BJ)": 5.39}}, {"state": "the path's start", "is": "a minimum", "energy_eV": -1.1, "lengths_Å": {"In129–O127": 4.07, "C130–W110": 2.29, "In129–C130": 2.63}, "stiff_vibrations_per_cm": [1430, 1447, 2996, 3121, 3144], "bonded_neighbours_Å": {"W110": "O94 1.79, O119 1.81, O111 1.84, O114 1.97, O103 2.05, C130 2.29", "O127": "W115 1.70", "In129": "C134 2.13, C138 2.13, C130 2.63, O126 2.23", "C130": "H133 1.09, H131 1.09, H132 1.09, W110 2.29, In129 2.63"}, "bader_charges_e": {"W110": 3.08, "O127": -0.85, "In129": 1.36, "C130": -0.43, "sum over the atoms from the gas": 0.32}, "gap_eV": {"r²SCAN+rVV10": 1.2, "HSE06-D3(BJ)": 1.9}, "dipole_e_Å": 0.8, "other_bonds_since_the_reactants": "O126–In129 formed"}, {"state": "the saddle", "is": "a saddle", "energy_eV": -0.86, "lengths_Å": {"In129–O127": 2.67, "C130–W110": 2.22, "In129–C130": 3.01}, "angles_deg": {"C130–In129–O127": 69, "In129–C130–W110": 124}, "imaginary_wavenumber_per_cm": 26, "stiff_vibrations_per_cm": [1445, 1466, 2984, 3061, 3134], "bonded_neighbours_Å": {"W110": "O119 1.80, O94 1.82, O111 1.84, O114 1.97, O103 2.08, C130 2.22", "O127": "W115 1.73", "In129": "C134 2.13, C138 2.14, O126 2.30", "C130": "H133 1.09, H131 1.09, H132 1.10, W110 2.22"}, "bader_charges_e": {"W110": 3.07, "O127": -0.94, "In129": 1.43, "C130": -0.4, "sum over the atoms from the gas": 0.41}, "gap_eV": {"r²SCAN+rVV10": 1.09, "HSE06-D3(BJ)": 1.82}, "dipole_e_Å": 0.8, "other_bonds_since_the_reactants": "O126–In129 formed"}, {"state": "the path's end", "is": "a minimum", "energy_eV": -0.87, "lengths_Å": {"In129–O127": 2.44, "C130–W110": 2.21, "In129–C130": 3.12}, "stiff_vibrations_per_cm": [1440, 1467, 3002, 3072, 3129], "bonded_neighbours_Å": {"W110": "O119 1.80, O94 1.82, O111 1.84, O114 1.97, O103 2.08, C130 2.21", "O127": "W115 1.74, In129 2.44", "In129": "C134 2.13, C138 2.14, O126 2.37, O127 2.44", "C130": "H133 1.09, H131 1.09, H132 1.10, W110 2.21"}, "bader_charges_e": {"W110": 3.07, "O127": -0.98, "In129": 1.45, "C130": -0.4, "sum over the atoms from the gas": 0.42}, "gap_eV": {"r²SCAN+rVV10": 1.04, "HSE06-D3(BJ)": 1.77}, "dipole_e_Å": 0.77, "other_bonds_since_the_reactants": "O126–In129 formed"}]}, "structures": {"about": "Positions in Å of the reacting groups and the atoms that hold them, with the vacuum along +z. The slab is periodic in its plane, so two bonded atoms may be printed a cell apart. The minima and saddles are r²SCAN+rVV10's.", "the path's start": "O94 9.44 0.66 17.73; O103 8.34 2.39 19.47; W110 9.65 0.82 19.50; O111 11.02 2.04 19.53; O114 8.02 -0.20 19.92; W115 12.06 3.60 20.13; O119 10.64 -0.63 19.95; O126 6.90 3.08 21.70; O127 11.80 3.46 21.80; In129 8.17 2.80 23.51; C130 9.45 1.34 21.73; H131 10.23 0.88 22.33; H132 9.56 2.42 21.70; H133 8.46 0.95 21.99; C134 7.18 1.22 24.55; H135 6.67 0.61 23.82; H136 6.47 1.62 25.27; H137 7.92 0.61 25.08; C138 9.09 4.72 23.47; H139 10.03 4.65 22.91; H140 8.40 5.40 22.96; H141 9.30 5.09 24.47", "the saddle": "O94 9.37 0.68 17.69; O103 8.35 2.41 19.50; W110 9.65 0.79 19.48; O111 11.01 2.02 19.51; O114 7.98 -0.18 19.87; W115 11.98 3.62 20.08; O119 10.65 -0.66 19.84; O126 7.26 3.33 21.79; O127 11.52 3.55 21.74; In129 9.17 3.78 22.99; C130 9.44 1.08 21.67; H131 9.61 0.12 22.16; H132 10.23 1.75 22.02; H133 8.45 1.41 21.98; C134 9.08 2.46 24.66; H135 8.19 1.84 24.56; H136 9.04 3.02 25.59; H137 9.96 1.82 24.65; C138 9.46 5.85 22.53; H139 10.27 5.97 21.81; H140 8.53 6.32 22.20; H141 9.79 6.34 23.44", "the path's end": "O94 9.36 0.67 17.68; O103 8.36 2.41 19.51; W110 9.65 0.79 19.47; O111 11.01 2.02 19.49; O114 7.97 -0.17 19.85; W115 11.96 3.63 20.06; O119 10.65 -0.66 19.82; O126 7.32 3.35 21.80; O127 11.45 3.55 21.73; In129 9.34 3.86 22.93; C130 9.46 1.01 21.66; H131 9.44 0.00 22.09; H132 10.35 1.50 22.07; H133 8.55 1.49 22.00; C134 9.35 2.52 24.59; H135 8.51 1.84 24.49; H136 9.27 3.09 25.52; H137 10.28 1.96 24.58; C138 9.45 5.95 22.50; H139 10.26 6.17 21.79; H140 8.50 6.36 22.19; H141 9.75 6.45 23.43"}, "notes_on_the_results": {"doubts": ["At the path's start In129–C130 parted already. No saddle was located for that, and one may lie higher.", "The program warned of the lowest product in HSE06-D3(BJ) (dispersion reference change, gap may close).", "Another proposed path, which might be lower, came to nothing in DFT. The path has a hump, at which no saddle was found."]}, "run_times": ["search for the step's paths with the learned potential PET-MAD and D3(BJ) (141 atoms): 14,345 s on 16 vCPUs (AMD EPYC).", "first guesses at the step's saddles with the learned potential PET-MAD and D3(BJ) (141 atoms): 523 s on 16 vCPUs (AMD EPYC).", "searches for saddles and their ends with a learned potential, and not DFT, 3 runs (141 atoms): 27 to 456 s each on one shared H100.", "turning groups about their bonds, with no energies: 3 s on 4 vCPUs (AMD EPYC).", "relaxations with a learned potential, and not DFT, 2 runs (141 atoms): 42 to 51 s each on one shared H100.", "checks of the proposed structures with the learned potential PET-MAD and D3(BJ), 2 runs (141 atoms): 33 to 552 s each on 8 vCPUs (AMD EPYC, Intel Xeon).", "r²SCAN+rVV10 relaxation in our DFT code, with the learned potential PET-MAD choosing the steps, 11 runs (128 to 141 atoms): 126 to 3,571 s each on 16 vCPUs (AMD EPYC, Intel Xeon).", "r²SCAN+rVV10 single point in our DFT code, with a search for lower electronic states, 14 runs (128 to 141 atoms): 276 to 1,581 s each on 16 vCPUs (AMD EPYC, AMD EPYC 9755, Intel Xeon, Intel Xeon 6975P-C, Intel Xeon Platinum 8488C).", "r²SCAN+rVV10 relaxation of a molecule in our DFT code, with the learned potential PET-MAD choosing the steps (13 atoms): 21 s on 8 vCPUs (AMD EPYC).", "r²SCAN+rVV10 single point of a molecule in our DFT code, with a search for lower electronic states (13 atoms): 23 s on 8 vCPUs (AMD EPYC).", "r²SCAN+rVV10 search for saddles and their ends in our DFT code, with the learned potential PET-MAD choosing the steps (141 atoms): 14,198 s on 16 vCPUs (Intel Xeon).", "search for the lowest product with the learned potential PET-MAD and D3(BJ) (141 atoms): 1,087 s on 16 vCPUs (AMD EPYC).", "relaxations with the learned potential PET-MAD and D3(BJ) (141 atoms): 93 s on 16 vCPUs (Intel Xeon).", "rev-vdW-DF2 single point in our DFT code, with a search for lower electronic states, 2 runs (128 to 141 atoms): 153 to 722 s each on 16 vCPUs (AMD EPYC).", "RPBE single point in our DFT code, with a search for lower electronic states, 2 runs (128 to 141 atoms): 207 to 977 s each on 16 vCPUs (AMD EPYC, Intel Xeon).", "HSE06-D3(BJ) single point in our DFT code, with a search for lower electronic states (141 atoms): 109 s on one H100.", "rev-vdW-DF2 single point of a molecule in our DFT code, with a search for lower electronic states (13 atoms): 50 s on 8 vCPUs (Intel Xeon).", "RPBE single point of a molecule in our DFT code, with a search for lower electronic states (13 atoms): 12 s on 8 vCPUs (AMD EPYC).", "HSE06-D3(BJ) single point of a molecule in our DFT code, with a search for lower electronic states (13 atoms): 27 s on 8 vCPUs (AMD EPYC).", "HSE06-D3(BJ) single point in our DFT code, with a search for lower electronic states (128 atoms): 3,802 s on 16 vCPUs (Intel Xeon).", "rev-vdW-DF2 single points on 3 structures in our DFT code, with a search for lower electronic states (141 atoms): 1,672 s on 16 vCPUs (Intel Xeon).", "RPBE single points on 3 structures in our DFT code, with a search for lower electronic states (141 atoms): 1,144 s on 16 vCPUs (Intel Xeon 6975P-C).", "HSE06-D3(BJ) single points on 3 structures in our DFT code, with a search for lower electronic states (141 atoms): 109 s on one H100.", "r²SCAN+rVV10 force constants by finite differences in our DFT code, 4 runs (128 to 141 atoms): 2,506 to 5,239 s each on 16 vCPUs (Intel Xeon, Intel Xeon 6975P-C).", "r²SCAN+rVV10 force constants by finite differences in our DFT code (13 atoms): 367 s on 8 vCPUs (Intel Xeon)."]}